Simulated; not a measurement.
{"formula": "Sc4CoRu2Sn", "space_group": "R-3m", "property": "Mössbauer parameters", "of": {"nucleus": "99Ru"}, "method": {"name": "r²SCAN", "program": "dft", "known_error": "In our tests its isomer shifts missed 11 measured ones by 0.06 mm/s on average, of a range of 1.9."}, "notes": ["The parameters are for atoms at rest. Velocities are for the γ ray of 89.4 keV. The coupling is eQVzz, for the excited level's tabulated quadrupole moment Q of +231 mb (Stone, IAEA, INDC(NDS)-0833, 2021).", "The hyperfine field rests on the calculated magnetic order, leaves out its orbital and dipolar parts, which can be as large, and isn't given as a value. In our tests on two oxides, with parallel spins, it was 0.9 and 2.9 times the measured one.", "The isomer shift is against Ru metal, from the density at the nucleus by a straight line that is fitted to the measured shifts of 11 sites. Four of those are complex ions, which we calculated in salts of our own choice. We haven't compared this nucleus's calculated couplings with measured ones.", "Spin–orbit coupling is left out, which can move the gradients at and beside Sn. In our tests it moved some heavy elements' by next to nothing, and Bi's in Bi₂Se₃ by over half.", "The gradients are those of the magnetic state, whose order, uneven filling of the orbitals or slight distortion can give a site a gradient or an asymmetry that the structure's symmetry forbids.", "The remaining notes are on the crystal's structure and ground state.", "r²SCAN puts the magnetic metals Cr, Fe and Co too low in energy beside many of their compounds, so one that has been made can seem unstable, most of all where that element is among its competing phases.", "r²SCAN can give a metal moments that are too large, or that the real one lacks, and can choose the wrong order."], "structure": {"cell": {"a": 4.623, "c": 22.799}, "sites": [["Sc", "6c", 0, 0, 0.1162], ["Sc", "6c", 0, 0, 0.3689], ["Co", "3a", 0, 0, 0], ["Ru", "6c", 0, 0, 0.249], ["Sn", "3b", 0, 0, 0.5]], "relaxed_in": "r²SCAN", "starting_structure": "a calculated one from the Alexandria database"}, "values": {"sites": {"Ru": {"isomer_shift_mm_per_s": -0.02, "quadrupole_coupling_mm_per_s": -0.07, "Vzz_1e21_V_per_m2": -0.89, "asymmetry": 0, "Vzz_axis": "along c (towards a neighbouring Sc)", "contact_hyperfine_field_T": null}}}, "ground_state": {"method": "r²SCAN", "program": "dft", "energy_above_hull_meV_per_atom": 46, "magnetic_order": "antiferromagnetic"}, "notes_on_the_results": {"notes": ["At Ru the calculation gives a contact hyperfine field of size 13.9 T.", "By Löwdin's projections, Ru's d orbitals hold 7.58 electrons, and dxy + dx²−y² − (dxz + dyz)/2 − dz² is +0.01, with z along the axis of Vzz. These counts move charge from anions to cations, so they compare only between sites with like neighbours, and to about 0.03 electron. A positive imbalance makes Vzz more positive, but uneven p orbitals, which aren't counted, often outweigh it."]}, "run_times": {"this_property": ["r²SCAN single point with electric field gradients, 2 runs (16 atoms, spin-polarised): 57 s (392 k-points) and 96 s (784 k-points) on 16 vCPUs (AMD EPYC).", "r²SCAN single point (16 atoms, 392 k-points, spin-polarised): 67 s on 16 vCPUs (AMD EPYC).", "Together these used 59 vCPU-minutes."]}}